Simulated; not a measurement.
{"formula": "AgMnNpS4", "space_group": "Imma", "property": "Mössbauer parameters", "of": {"nucleus": "237Np"}, "method": {"name": "r²SCAN", "program": "dft", "known_error": "In our tests its isomer shifts missed 6 measured ones by 6 mm/s on average, of a range of 92."}, "notes": ["The parameters are for atoms at rest. They are calculated with harder PAW data than usual. Velocities are for the γ ray of 59.54 keV. The coupling is eQVzz, for the ground level's tabulated quadrupole moment Q of +3886 mb (Stone, IAEA, INDC(NDS)-0833, 2021).", "The isomer shift is against NpAl₂, from the density at the nucleus by a straight line that is fitted to the measured shifts of 6 sites. So few sites, of which only one is in a metal, make the known error itself unsure. The one of Np(VI) was missed by 16 mm/s when it was left out of the fit. We haven't compared this nucleus's calculated couplings with measured ones.", "Spin–orbit coupling is left out, which can move the gradients at and beside Np. In our tests it moved some heavy elements' by next to nothing, and Bi's in Bi₂Se₃ by over half.", "The gradients are those of the magnetic state, whose order, uneven filling of the orbitals or slight distortion can give a site a gradient or an asymmetry that the structure's symmetry forbids.", "The remaining notes are on the crystal's structure and ground state.", "A partly filled 5f shell has several states in r²SCAN, and a calculation can end in one that is up to 0.1 eV per atom above the lowest, with another gap and another ranking of the magnetic orders.", "The ground state's moments on neptunium are the spins alone, without the orbital moments that spin–orbit coupling brings. The real moments on neptunium, and their order, may be quite different, or they may vanish.", "r²SCAN puts the filled 5f levels of neptunium too high and the empty ones too low, which can close a gap.", "Without a U, r²SCAN can turn an insulating sulfide or selenide with moments into a metal, as r²SCAN did GaV₄S₈ in our tests, though most such metals had no gap in HSE06 either.", "r²SCAN can give a metal moments that are too large, or that the real one lacks, and can choose the wrong order."], "values": {"sites": {"Np": {"isomer_shift_mm_per_s": -4, "quadrupole_coupling_mm_per_s": null}}}, "structure": {"cell": {"a": 7.545, "b": 8.123, "c": 10.035}, "sites": [["Ag", "4e", 0, 0.25, 0.6645], ["Mn", "4c", 0.25, 0.25, 0.25], ["Np", "4a", 0, 0, 0], ["S", "8h", 0, 0.0425, 0.2608], ["S", "8i", 0.2383, 0.25, 0.0102]], "relaxed_in": "r²SCAN", "starting_structure": "a calculated one from the Alexandria database"}, "ground_state": {"method": "r²SCAN", "program": "dft", "energy_above_hull_meV_per_atom": 24, "magnetic_order": "antiferromagnetic"}, "notes_on_the_results": {"notes": ["At Np the calculation gives a quadrupole coupling eQVzz of −51.36 to −48.12 mm/s, from Vzz = −26.2 to −24.6 and η = 0.02 to 0.03, with Vzz in 10²¹ V/m².", "No quadrupole coupling is given as a value, since the f shell may be partly filled, and this calculation can't be relied on for which of its orbitals are filled.", "No hyperfine field is given, since at Np it usually comes mostly from the 5f electrons' orbital moment, which needs spin–orbit coupling."]}, "run_times": {"this_property": ["r²SCAN single point with electric field gradients, 2 runs (28 atoms, spin-polarised, 800 eV cutoff): 9.0 min (100 k-points) and 24 min (192 k-points) on 16 vCPUs (Intel Xeon)."]}}